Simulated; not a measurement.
{"reaction": "ScCl3(OMe2) → ScCl3 + Me2O", "what": "Loss of OMe2 from trichloro(dimethyl ether)scandium as a neutral molecule, in the gas", "ligands": {"OMe2": "dimethyl ether"}, "about": "Each species is calculated as one uncharged molecule in vacuum, in its lowest form found, whatever its form in a real solid, liquid or vapour. Molecules are chosen to fill series, and some have never been made.", "series": ["Loss of OMe2 from MCl3(OMe2) as a neutral molecule, in the gas", "Loss of L from ScCl3L as a neutral molecule, in the gas"], "method": {"program": "The DFT code, in Gaussian basis sets, with all electrons and scalar relativity (X2C).", "structures": "Shapes, conformers and spins were searched with the learned potential OrbMol-v2. The lowest few of each spin were then relaxed in PBE0-D3(BJ), which also gave the harmonic vibrations. That used x2c-TZVPPall on C and H, and the energies' basis on other atoms.", "energies": "Single points on those structures, each with a search for lower electronic states, in x2c-TZVPPall (quadruple zeta from K on) with added diffuse functions, and with no counterpoise correction. Open shells are unrestricted, and so is a singlet where that lowers it. Each species has the spin that is lowest in ωB97M-V, which is the main method. ωB97M(2) is a double hybrid.", "CCSD(T)": "On restricted Hartree–Fock orbitals, in x2c-TZVPPall, plus MP2's change on going to x2c-QZVPPall with added diffuse functions. Hf to Hg instead have cc-pwCVTZ-PP and cc-pwCVQZ-PP, with core potentials. The valence is correlated, with any shells just under it, and the rest is frozen. It isn't extrapolated to a complete basis.", "thermal_terms": "An ideal gas at 1 bar, of rigid rotors with PBE0-D3(BJ)'s unscaled harmonic vibrations. The entropy of modes under about 100 cm⁻¹ is damped by Grimme's formula. Only one conformer counts, so entropies and free energies of floppy molecules are rough. All the methods share these terms, and the spin–orbit shift.", "charges_and_bond_orders": "Intrinsic charges and spin populations come from the DFT code's own form of intrinsic atomic orbitals, and bond orders are Wiberg–Mayer indices in similar orbitals.", "spin_orbit_coupling": "Only degenerate radicals' first-order lowering is counted, from their PBE0 orbitals, or for a free atom from the DFT code's built-in PBE atom."}, "check_against_measurements": "This reaction counts as unchecked, as the check had too few cases like it. On 25 measured binding enthalpies of neutral ligands (mostly CO on transition metals, and amines and ethers on group 13), ωB97M-V is off by a mean of 13 kJ/mol (12%), and misses the marks that were set beforehand.", "check_of_the_search": "Of 139 random reactions that were searched again, with 2.5 times the effort and other random starts, 0 of 263 species and 2 of 32 saddles came out over 4 kJ/mol lower. The largest fall in a barrier was 41 kJ/mol (13%). The reaction enthalpies moved by a mean of 0.1 kJ/mol (0.04%). That leaves out 1 whose repeat hadn't ended.", "products_less_reactants": {"enthalpy_at_298_K_kJ_per_mol": {"ωB97M-V": 144.0, "PBE0-D3(BJ)": 138.6, "r²SCAN-D4": 140.1, "ωB97M(2)": 149.9, "CCSD(T)": 157.1}, "agreement": "The 5 values agree on its sign. They span 19 kJ/mol, or 13% of ωB97M-V's.", "its_parts_kJ_per_mol": {"ωB97M-V electronic energy": 151.5, "spin–orbit shift": 0.0, "PBE0-D3(BJ) zero-point energy": -6.5, "heating to 298 K": -1.0}, "PBE0-D3(BJ)_entropy_at_298_K_J_per_mol_K": 144, "ωB97M-V_Gibbs_energy_at_1_bar_kJ_per_mol": {"298 K": 101, "500 K": 70, "700 K": 40}, "D3(BJ)_dispersion's_part_of_PBE0's_value_kJ_per_mol": 15.8}, "the_broken_bond_in_PBE0-D3(BJ)": {"ligand": "OMe2", "distances_Å": {"Sc–O": 2.13}, "bond_order": 0.36, "relaxed_force_constant_N_per_m": 121, "ligand's_intrinsic_charge_e": 0.19, "ligand's_Bader_charge_e": 0.08, "electronic_energy_to_part_the_unrelaxed_fragments_kJ_per_mol": 158, "their_relaxation_afterwards_kJ_per_mol": {"the rest": -7, "the ligand": -5}}, "ceilings_on_the_rate": {"method": "A rough ceiling, as no path was searched: the equilibrium constant, times the rate at which the two products would rejoin if every collision of hard spheres 5 Å across did so, and at most kT/h. A barrier to rejoining, a change of spin or the need to line up makes the real rate lower, perhaps by powers of ten. It's the forward rate alone, in the high-pressure limit, so a small molecule at a reactor's pressure can be far slower, and a surface far faster. The rates aren't checked against measurements, and an error of 10 kJ/mol changes one 8-fold at 300 °C. The methods share their entropies, whose error can be tenfold too, and isn't in the spread.", "200 °C": {"log10_of_the_rate_per_s": {"ωB97M-V": 1.6, "PBE0-D3(BJ)": 2.2, "r²SCAN-D4": 2.1, "ωB97M(2)": 1.0, "CCSD(T)": 0.2}, "spread_across_methods_in_powers_of_ten": 2.0, "in_ωB97M-V": {"set_by": "the products' parting", "ΔH_kJ_per_mol": 141, "log10_of_the_prefactor_of_exp(−ΔH/RT)_per_s": 17.2}}, "300 °C": {"log10_of_the_rate_per_s": {"ωB97M-V": 4.4, "PBE0-D3(BJ)": 4.9, "r²SCAN-D4": 4.7, "ωB97M(2)": 3.9, "CCSD(T)": 3.2}, "spread_across_methods_in_powers_of_ten": 1.7, "in_ωB97M-V": {"set_by": "the products' parting", "ΔH_kJ_per_mol": 140, "log10_of_the_prefactor_of_exp(−ΔH/RT)_per_s": 17.1}}, "400 °C": {"log10_of_the_rate_per_s": {"ωB97M-V": 6.3, "PBE0-D3(BJ)": 6.7, "r²SCAN-D4": 6.6, "ωB97M(2)": 5.9, "CCSD(T)": 5.3}, "spread_across_methods_in_powers_of_ten": 1.4, "in_ωB97M-V": {"set_by": "the products' parting", "ΔH_kJ_per_mol": 138, "log10_of_the_prefactor_of_exp(−ΔH/RT)_per_s": 17.0}}}, "species": [{"species": "ScCl3(OMe2)", "name": "trichloro(dimethyl ether)scandium", "formula": "C2H6Cl3OSc", "spin": "singlet", "starts_relaxed": {"by the learned potential": 32, "by DFT, until clearly higher": 1}, "in_PBE0-D3(BJ)": {"bonds_to_the_centre": [{"ligand": "Cl", "count": 3, "distances_Å": {"Sc–Cl": 2.299}, "bond_order": 0.87, "relaxed_force_constant_N_per_m": 193, "ligand's_intrinsic_charge_e": -0.48}, {"ligand": "OMe2", "count": 1, "distances_Å": {"Sc–O": 2.13}, "bond_order": 0.36, "relaxed_force_constant_N_per_m": 121, "ligand's_intrinsic_charge_e": 0.19}], "angles_degrees": {"Cl–Sc–Cl": [116, 119], "Cl–Sc–O": [97, 101, 102]}, "centre's_charge_e": {"intrinsic": 1.25, "Bader": 2.02}, "dipole_moment_D": 6.31, "highest_filled_level_eV": -8.57, "orbital_gap_eV": 7.02, "zero_point_energy_kJ_per_mol": 225.5, "entropy_at_298_K_J_per_mol_K": 450, "strongest_harmonic_infrared_bands_[cm⁻¹,km/mol]": [[445, 147], [454, 162], [467, 52], [929, 99], [1098, 87]], "atoms_Å": "Sc 0.000 0.000 0.000; Cl -0.087 -2.276 -0.313; Cl -1.963 1.144 0.351; Cl 1.854 0.797 1.102; C 0.471 2.071 -2.248; O 0.547 0.675 -1.945; C 1.593 0.006 -2.655; H 1.397 2.565 -1.946; H 0.305 2.192 -3.320; H -0.372 2.477 -1.694; H 2.560 0.425 -2.368; H 1.544 -1.047 -2.387; H 1.427 0.127 -3.726"}}, {"species": "ScCl3", "name": "scandium trichloride", "formula": "Cl3Sc", "spin": "singlet", "starts_relaxed": {"by the learned potential": 16, "by DFT, until clearly higher": 3}, "in_PBE0-D3(BJ)": {"bonds_to_the_centre": [{"ligand": "Cl", "count": 3, "distances_Å": {"Sc–Cl": 2.269}, "bond_order": 0.94, "relaxed_force_constant_N_per_m": 221, "ligand's_intrinsic_charge_e": -0.44}], "angles_degrees": {"Cl–Sc–Cl": [120]}, "centre's_charge_e": {"intrinsic": 1.32, "Bader": 2.01}, "dipole_moment_D": 0.01, "highest_filled_level_eV": -9.26, "orbital_gap_eV": 6.06, "zero_point_energy_kJ_per_mol": 9.4, "entropy_at_298_K_J_per_mol_K": 330, "strongest_harmonic_infrared_bands_[cm⁻¹,km/mol]": [[481, 384]], "atoms_Å": "Sc 0.000 0.000 0.000; Cl -1.474 -0.930 -1.454; Cl -0.661 0.530 2.105; Cl 2.135 0.407 -0.653"}}, {"species": "Me2O", "name": "dimethyl ether", "formula": "C2H6O", "smiles": "COC", "spin": "singlet"}], "run_times": ["search over shapes, conformers and spins, with the learned potential OrbMol-v2, 3 runs (4 to 13 atoms): 13 to 70 s each on 4 vCPUs (AMD EPYC).", "PBE0-D3(BJ) relaxations and vibrations, in the DFT code (13 atoms): 167 s on 8 vCPUs (AMD EPYC).", "single points in four functionals, with PBE0's charges and bond orders, in the DFT code (13 atoms): 101 s on 8 vCPUs (AMD EPYC).", "PBE0-D3(BJ) relaxations and vibrations, in the DFT code, 2 runs (4 to 9 atoms): 11 to 143 s each on 4 vCPUs (AMD EPYC).", "single points in four functionals, with PBE0's charges and bond orders, in the DFT code, 2 runs (4 to 9 atoms): 22 to 61 s each on 4 vCPUs (AMD EPYC).", "CCSD(T) in a triple-zeta basis, and MP2 in a quadruple-zeta one, in the DFT code (13 atoms): 295 s on 16 vCPUs (AMD EPYC).", "CCSD(T) in a triple-zeta basis, and MP2 in a quadruple-zeta one, in the DFT code, 2 runs (4 to 9 atoms): 9 to 23 s each on 8 vCPUs (AMD EPYC).", "PBE0-D3(BJ) single points of the two unrelaxed fragments, in the DFT code (4 atoms): 10 s on 4 vCPUs (AMD EPYC)."]}